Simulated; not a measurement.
{"formula": "NiAlSn", "space_group": "F-43m", "property": "optical response and colour of a metal", "method": {"name": "r²SCAN", "program": "dft", "known_error": "In our tests on 21 metals, its reflectance near 633 nm missed the measured one by 4 percentage points in the median, but by 19 to 28 in copper, TiN and AuAl₂, and in an earlier test by 38 in VN."}, "notes": ["The spectrum is that of independent particles, without local fields or spin–orbit coupling. The free electrons' damping isn't calculated, but taken as 0.1 eV. The transitions between bands are smeared by 0.1 eV, and their lifetimes, which would smooth peaks and dips, are left out.", "A reflectance is a flat surface's at normal incidence, and the colour is that of its mirror reflection in daylight. They and ε are means over polarisations. The film is free-standing and has that mean ε, and the sunlight is AM1.5G. The sphere is far smaller than the wavelength, and a value for a range is a mean over photon energy. The dip is the lowest clear local minimum from 390 to 750 nm, and its place is only rough.", "The lowest plasmon is taken as the first energy at which ε₁ rises through zero with an ε₂ under 2, or under 5 if that zero is sharp. The strongest peak of energy loss can lie far higher. Over 8 eV ε₁ often grazes zero, so the plasmon can be many eV wide, and another zero could have counted. Its energy hasn't been tested against measurement.", "The remaining notes are on the crystal's structure and ground state.", "r²SCAN puts grey tin, the reference for Sn, about 0.1 eV per atom too far below white tin, the metal (against the real difference in Mehl et al., arXiv:2010.07168). So a metal's formation energy can be about 0.1 eV too high for each Sn atom, as our fit to measured intermetallics also finds, with a wide scatter. That changes its energy above the hull only where elemental Sn is a competing phase."], "structure": {"cell": {"a": 5.893}, "sites": [["Ni", "4a", 0, 0, 0], ["Al", "4c", 0.25, 0.25, 0.25], ["Sn", "4d", 0.75, 0.75, 0.75]], "relaxed_in": "r²SCAN", "starting_structure": "a calculated one from the Open Quantum Materials Database"}, "values": {"unscreened_plasma_energy_of_free_electrons_eV": 7.2, "lowest_plasmon_eV": 15.53, "interband_onset_eV": null, "reflectance_percent": {"450 nm": 61, "550 nm": 39, "633 nm": 29, "650 nm": 28}, "permittivity_at_633_nm": {"ε1": 5.3, "ε2": 6.8}, "dip_in_reflectance": {"wavelength_nm": 660, "reflectance_percent": 27}, "interband_ε2": {"0.5 eV": 24, "0.75 eV": 5.2, "1 eV": 2.3, "1.25 eV": 1.8, "1.5 eV": 3.2, "2 eV": 6.6, "3 eV": 20, "5 eV": 9.6}, "colour_CIELAB": {"L*": 69, "a*": -1, "b*": -22, "C*": 22}, "sunlight_absorbed_by_an_opaque_piece_percent": 37, "daylight_through_a_10_nm_film_percent": 35, "absorption_of_a_small_sphere_in_water_um2_per_um3": {"400 to 700 nm": 11, "700 to 1350 nm": 12}, "mean_interband_ε2_from_800_to_2500_nm": 4.9}, "ground_state": {"method": "r²SCAN", "program": "dft", "energy_above_hull_meV_per_atom": 103, "magnetic_order": "none"}, "notes_on_the_results": {"notes": ["The mean ε₁ first rises through zero at 1.76 eV, but with an ε₂ of 5.4 that is too damped to count as a plasmon. The lowest zero that is sharp, or has little loss, is the plasmon at 15.53 eV.", "Up to 8 eV, the mean ε₂ of the transitions between bands has local peaks of 31 at 2.7 eV and 12 at 4.3 eV. It is already over 1 at 0.3 eV, the lowest energy that is looked at, so no onset is given. A clear window, in which it stays under 1 just above the plasmon, is looked for only where the plasmon lies under 5 eV.", "Between 0.5 and 5 eV, a small sphere of it in water absorbs with its most prominent peak at 1.64 eV, where its cross-section for each volume is 35 μm² per μm³ and ε is −3.4 + 5.1i. By 5 eV that cross-section has risen further, to 56. The sphere's plasmon needs ε₁ near −3.5 and a small ε₂."]}, "run_times": {"this_property": ["r²SCAN single point with independent-particle optics (3 atoms, 11×11×11 k-mesh, 39 bands, k·p interpolation between the k-points): 26 s on 4 vCPUs (Intel Xeon)."]}}